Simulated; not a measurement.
{"formula": "Li8TaO6", "space_group": "P-1", "property": "band gap and magnetic moments under pressure", "method": {"name": "r²SCAN, from cells of slightly less and more volume with the shape and atoms relaxed, at 0 K", "program": "dft", "known_error": "In our tests of r²SCAN on nine mostly stiff crystals without moments, the gap's dE/d ln V was on average 1.0 eV from the measured one and its dE/dP 7 meV per GPa, though a soft crystal's error per GPa can be many times that, and those tests say nothing of a magnet's slopes."}, "notes": ["The slopes leave out spin–orbit coupling, which can change them.", "The remaining notes are on the crystal's structure and ground state.", "The magnetic orders were compared without spin–orbit coupling, which is strong on Ta, and can change which is lowest.", "r²SCAN can choose the wrong magnetic order, or give one to a crystal that really has none."], "caution": "The crystal's structure or ground state is in some doubt; see the notes after the results.", "values": {"gap_slope_with_pressure_meV_per_GPa": -12.6, "gap_slope_with_log_volume_eV": 1.34, "least_direct_gap_slope_with_log_volume_eV": 1.17, "log_moment_slope_with_log_volume": 0.19, "hydrostatic_bulk_modulus_GPa": 106}, "structure": {"cell": {"a": 5.33, "b": 5.446, "c": 5.932, "alpha": 91.01, "beta": 116.07, "gamma": 118.96}, "sites": [["Li", "2i", 0.1293, 0.2355, 0.636], ["Li", "2i", 0.2625, 0.4973, 0.3674], ["Li", "2i", 0.3009, 0.6301, 0.9745], ["Li", "2i", 0.4126, 0.8986, 0.6481], ["Ta", "1a", 0, 0, 0], ["O", "2i", 0.1291, 0.9052, 0.7542], ["O", "2i", 0.1541, 0.7629, 0.2442], ["O", "2i", 0.4783, 0.3917, 0.2388]], "relaxed_in": "r²SCAN", "starting_structure": "a calculated one from the Open Quantum Materials Database"}, "ground_state": {"method": "r²SCAN", "program": "dft", "energy_above_hull_meV_per_atom": 91, "band_gap_eV": 0.69, "band_gap_with_spin_orbit_eV": 0.67, "magnetic_order": "antiferromagnetic"}, "notes_on_the_results": {"notes": ["With 2% less and more volume (steps of 0.02 in ln V), and the shape and atoms relaxed, in the same magnetic order, the pressure changes by +2.21 and −2.03 GPa, which is a bulk modulus of 106 GPa. Each 1% of volume changes a by 0.32%, b by 0.34% and c by 0.29%, and the angles too.", "The r²SCAN gap changes by −27 meV when squeezed and by +27 meV when stretched, so dE/d ln V is 1.34 eV and dE/dP is −12.6 meV per GPa.", "The least direct gap changes by −23 meV when squeezed and by +24 meV when stretched, so its dE/d ln V is 1.17 eV and its dE/dP is −11.1 meV per GPa.", "The integral of the spin density's size, which is 0.07 μB per atom, changes by −0.38% when squeezed and by +0.39% when stretched, so d ln m/d ln V is 0.19.", "The remaining notes are on the crystal's structure and ground state.", "The crystal's relaxation began in space group R-3 with 15 atoms in the primitive cell, and didn't keep that symmetry.", "Without a U, the gap in r²SCAN of a compound with moments on an open d shell can be several times too narrow."]}, "run_times": {"this_property": ["r²SCAN relaxation in a fixed cell, 9 runs (30 atoms, 168 k-points, spin-polarised): from 31 s (2 steps) to 81 s (5 steps) on 16 vCPUs (AMD EPYC), summing to 8.8 min.", "r²SCAN single point with band energies, 3 runs (30 atoms, 168 k-points, bands at 66 k-points, spin-polarised): 22 to 24 s each on 16 vCPUs (AMD EPYC), summing to 70 s.", "Together these used 2.7 vCPU-hours."]}}